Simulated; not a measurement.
{"formula": "Yb2RhRuO6", "space_group": "C2/m", "property": "plasma frequency and Fermi velocity", "method": {"name": "r²SCAN", "program": "The DFT code and BoltzTraP2 26.3.1", "known_error": "In our tests on 28 metals, its plasma frequencies missed the measured ones by 13% in the median and were mostly too high, most of all in the magnets Fe and FeSn, at 1.7 and 2.6 times the measured."}, "notes": ["BoltzTraP2 interpolated the bands from 1214 irreducible k-points. The sums over the Fermi surface are at 300 K, without spin–orbit coupling. The plasma frequency is Drude's, unscreened. All electrons are taken to have one mean free path λ, which isn't calculated. Correlations that make electrons heavier are left out.", "These are the figures of the magnetic order that is given, and can change much with that order.", "The remaining notes are on the crystal's structure and ground state.", "r²SCAN binds trivalent Yb too weakly, by about 0.6 eV for each Yb atom beyond its usual error, and divalent YbCl₂ by 0.4, in our tests against measurement. It also puts Yb's filled 4f levels too high, which narrows the gap of a compound of divalent Yb or closes it.", "The magnetic orders were compared without spin–orbit coupling, which is strong on Ru, and can change which is lowest.", "r²SCAN can give a metal moments that are too large, or that the real one lacks, and can choose the wrong order."], "caution": "The crystal's structure or ground state is in some doubt; see the notes after the results.", "values": {"plasma_frequency_eV": 0.72, "rms_fermi_velocity_1e5_m_per_s": 0.47, "resistivity_times_mean_free_path_1e-16_ohm_m2": 57.8, "lowest_plasma_frequency_eV": 0.37, "highest_plasma_frequency_eV": 0.85, "resistivity_times_mean_free_path_along_best_axis_1e-16_ohm_m2": 43.8, "resistivity_times_mean_free_path_along_worst_axis_1e-16_ohm_m2": 140, "spin_polarisation_of_current_percent": -100}, "structure": {"cell": {"a": 9.493, "b": 5.38, "c": 5.469, "beta": 124.3}, "sites": [["Yb", "4i", 0.2505, 0, 0.724], ["Rh", "2a", 0, 0, 0], ["Ru", "2d", 0, 0.5, 0.5], ["O", "4i", 0.2529, 0, 0.1314], ["O", "8j", 0.0733, 0.2479, 0.3294]], "relaxed_in": "r²SCAN", "starting_structure": "a calculated one from the Alexandria database"}, "ground_state": {"method": "r²SCAN", "program": "dft", "energy_above_hull_meV_per_atom": 113, "magnetic_order": "ferromagnetic", "kind_of_order_is_decided_in_this_method": false}, "notes_on_the_results": {"notes": ["The plasma frequency is 0.85 eV normal to the bc plane, 0.84 along b and 0.37 along c, with a root mean square of 0.72.", "The resistivity times λ is 43.8 × 10⁻¹⁶ Ω m² at 3° from the normal to the bc plane, 45.5 along b and 140 at 3° from c, with a harmonic mean of 57.8.", "The mean plasma frequency is 0.00 eV for the majority spin and 0.72 eV for the minority spin, which add in squares. In these sums the two spins have 0.00 and 1.02 states per eV and atom. With one relaxation time, the current's spin polarisation is 100%, in favour of the minority spin.", "The remaining notes are on the crystal's structure and ground state.", "The magnetic order is undecided, since the lowest states are too close to rank with confidence.", "With an open 4f shell on Yb, the crystal may really have a gap: in our tests r²SCAN left none in NaYbS₂, to which HSE06 gave 2.2 eV."]}, "run_times": {"this_property": ["r²SCAN single point with band energies, 6 runs (10 atoms, 1,024 k-points, spin-polarised): from 37 s (bands at 164 k-points) to 65 s (bands at 320 k-points) on 16 vCPUs (Intel Xeon), summing to 5.4 min.", "BoltzTraP2, band interpolation and Boltzmann transport, 3 runs (10 atoms, 5 bands): from 4 s (476 irreducible k-points) to 9 s (1,214 irreducible k-points) on 4 vCPUs (AMD EPYC), summing to 18 s.", "Together these used 88 vCPU-minutes."]}}